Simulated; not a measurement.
{"formula": "Rb3Np2PuS6", "space_group": "C2/m", "property": "electric field gradients and quadrupole couplings", "method": {"name": "r²SCAN+rVV10", "program": "dft", "known_error": "In our tests on 74 crystals, none a known magnet or with a U, 83 quadrupole couplings lay typically 10% from the measured ones, but small ones can be far off, and in four salts with nearly degenerate d orbitals Fe's Mössbauer splittings were mostly 1.6 to 3 times too large."}, "notes": ["The gradients are for atoms at rest. Vzz is the tensor's principal value of largest size. A coupling is the size of eQVzz/h, for the isotope's tabulated quadrupole moment Q (Stone, IAEA, INDC(NDS)-0833, 2021). A site's number counts its element's sites in the structure's order.", "Spin–orbit coupling is left out, which can move the gradients at and beside Np and Pu. In our tests it moved some heavy elements' by next to nothing, and Bi's in Bi₂Se₃ by over half.", "The gradients are those of the magnetic state, whose order, uneven filling of the orbitals or slight distortion can give a site a gradient or an asymmetry that the structure's symmetry forbids. Where it makes a site's atoms differ, the largest is given. An NQR line leaves out the hyperfine field of that order, which would split it.", "The remaining notes are on the crystal's structure and ground state.", "A partly filled 5f shell has several states in r²SCAN, and a calculation can end in one that is up to 0.1 eV per atom above the lowest, with another gap and another ranking of the magnetic orders.", "The ground state's moments on neptunium and plutonium are the spins alone, without the orbital moments that spin–orbit coupling brings. The real moments on neptunium and plutonium, and their order, may be quite different, or they may vanish.", "r²SCAN puts the filled 5f levels of neptunium and plutonium too high and the empty ones too low, so the real gap may be much wider than r²SCAN's.", "The ground state's two gaps alone don't show whether spin–orbit coupling has inverted the bands.", "With spin–orbit coupling a gap in r²SCAN+rVV10 is usually too narrow, unless the bands are inverted, so it needn't be nearer the real one than the gap without.", "r²SCAN+rVV10 can choose the wrong magnetic order, or give one to a crystal that really has none."], "caution": "Some of these results are doubtful; see the notes after them.", "structure": {"cell": {"a": 7.216, "b": 12.477, "c": 7.964, "beta": 107.62}, "sites": [["Rb", "2a", 0, 0, 0], ["Rb", "4g", 0, 0.3334, 0], ["Np", "4h", 0, 0.1664, 0.5], ["Pu", "2d", 0, 0.5, 0.5], ["S", "4i", 0.2323, 0, 0.6967], ["S", "8j", 0.2316, 0.3335, 0.6962]], "relaxed_in": "r²SCAN+rVV10", "starting_structure": "a calculated one from the Alexandria database"}, "values": {"sites": {"Rb1": {"Vzz_1e21_V_per_m2": -5.83, "asymmetry": 0.02, "Vzz_axis": "at 46° to its shortest bond (to S)", "isotope": "87Rb", "quadrupole_coupling_size_MHz": 18.8, "highest_NQR_line_MHz": 9.42}, "Rb2": {"Vzz_1e21_V_per_m2": -5.79, "asymmetry": 0.01, "Vzz_axis": "at 46° to its shortest bond (to S)", "isotope": "87Rb", "quadrupole_coupling_size_MHz": 18.7, "highest_NQR_line_MHz": 9.35}, "Np": {"Vzz_1e21_V_per_m2": null}, "Pu": {"Vzz_1e21_V_per_m2": null}, "S1": {"Vzz_1e21_V_per_m2": 0.7, "asymmetry": 0.81, "isotope": "33S", "quadrupole_coupling_size_MHz": 1.17, "highest_NQR_line_MHz": 0.645}, "S2": {"Vzz_1e21_V_per_m2": 0.34, "asymmetry": 0.92, "isotope": "33S", "quadrupole_coupling_size_MHz": 0.573, "highest_NQR_line_MHz": 0.324}}}, "ground_state": {"method": "r²SCAN+rVV10", "program": "dft", "energy_above_hull_meV_per_atom": 0, "magnetic_order": "ferromagnetic"}, "notes_on_the_results": {"notes": ["In 10²¹ V/m², Vzz comes out as +17.3 (asymmetry 0.03) at Np and +9.75 (asymmetry 0.44) at Pu. That isn't given as a value, since the f shell may be partly filled, and this calculation can't be relied on for which of its orbitals are filled.", "Where the asymmetry is near 1, Vzz's sign and axis say little."]}, "run_times": {"this_property": ["r²SCAN+rVV10 single point with electric field gradients (12 atoms, 120 k-points, spin-polarised): 2.4 min on 16 vCPUs (AMD EPYC)."]}}